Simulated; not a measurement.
{"formula": "CeU2O6", "space_group": "Immm", "property": "plasma frequency and Fermi velocity", "method": {"name": "r²SCAN+U (U = 1 eV on Ce and 1 eV on uranium)", "program": "The DFT code and BoltzTraP2 26.3.1", "known_error": "In our tests on 28 metals, its plasma frequencies missed the measured ones by 13% in the median and were mostly too high, most of all in the magnets Fe and FeSn, at 1.7 and 2.6 times the measured."}, "notes": ["BoltzTraP2 interpolated the bands from 2522 irreducible k-points. The sums over the Fermi surface are at 300 K, without spin–orbit coupling, averaged over magnetic domains. The plasma frequency is Drude's, unscreened. All electrons are taken to have one mean free path λ, which isn't calculated. Correlations that make electrons heavier are left out.", "In reality an actinide's 5f bands are much changed by spin–orbit coupling and by correlation, which are left out, so these figures are only a rough guide wherever those bands reach the Fermi level.", "These figures depend on the U, and this method can leave a real Mott insulator metallic.", "These are the figures of the magnetic order that is given, and can change much with that order.", "Where Ce's 4f states lie at the Fermi level, their correlation can make the real velocity and plasma frequency far lower.", "The remaining notes are on the crystal's structure and ground state.", "The ground state's moments on uranium are the spins alone, without the orbital moments that spin–orbit coupling brings. The real moments on uranium, and their order, may be quite different, or they may vanish.", "An order of f orbitals can distort a crystal far more here than it really does.", "r²SCAN+U can choose the wrong magnetic order, or give one to a crystal that really has none."], "caution": "Some of these results are doubtful; see the notes after them.", "structure": {"cell": {"a": 3.875, "b": 5.459, "c": 11.572}, "sites": [["Ce", "2a", 0, 0, 0], ["U", "4i", 0, 0, 0.3339], ["O", "4h", 0, 0.2441, 0.5], ["O", "8l", 0, 0.2534, 0.1691]], "relaxed_in": "r²SCAN+U (U = 1 eV on Ce and 1 eV on uranium)", "starting_structure": "a calculated one from the Alexandria database"}, "values": {"plasma_frequency_eV": 0.53, "rms_fermi_velocity_1e5_m_per_s": 0.91, "resistivity_times_mean_free_path_1e-16_ohm_m2": 173, "lowest_plasma_frequency_eV": 0.45, "highest_plasma_frequency_eV": 0.64, "resistivity_times_mean_free_path_along_best_axis_1e-16_ohm_m2": 131, "resistivity_times_mean_free_path_along_worst_axis_1e-16_ohm_m2": 226, "spin_polarisation_of_current_percent": 100}, "ground_state": {"method": "r²SCAN+U", "program": "dft", "energy_above_hull_meV_per_atom": 13, "magnetic_order": "ferromagnetic"}, "notes_on_the_results": {"notes": ["The plasma frequency is 0.64 eV along b, 0.50 along c and 0.45 along a, with a root mean square of 0.53.", "The resistivity times λ is 131 × 10⁻¹⁶ Ω m² along b, 188 along c and 226 along a, with a harmonic mean of 173.", "The mean plasma frequency is 0.53 eV for the majority spin and 0.00 eV for the minority spin, which add in squares. In these sums the two spins have 0.18 and 0.00 states per eV and atom. With one relaxation time, the current's spin polarisation is 100%, in favour of the majority spin.", "In this method it has few carriers, whose number rests on a slight overlap of the bands, so these figures are only rough.", "The remaining notes are on the crystal's structure and ground state.", "An order of the f orbitals strains the crystal by up to 1.5% and shifts atoms by up to 0.04 Å, which is averaged out in the structure that is given.", "The crystal comes out as a metal with its U, which suits insulators: a U favours moments, and an order of charges or orbitals that would open a gap can be missed.", "Spin–orbit coupling takes the ground state's density of states at the Fermi level from 0.24 to 0.34 per eV per atom."]}, "run_times": {"this_property": ["r²SCAN+U single point with band energies, 7 runs (9 atoms, 896 k-points, spin-polarised): from 2.8 min (bands at 320 k-points) to 4.1 min (bands at 841 k-points) on 16 vCPUs, summing to 25 min.", "BoltzTraP2, band interpolation and Boltzmann transport, 3 runs (9 atoms, 5 bands): from 4 s (319 irreducible k-points) to 28 s (2,522 irreducible k-points) on 4 vCPUs (AMD EPYC), summing to 38 s.", "Together these used 6.6 vCPU-hours."]}}